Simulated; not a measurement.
{"formula": "MnRh2Zn6", "space_group": "C2/m", "property": "magnetic moments under pressure", "method": {"name": "r²SCAN, from cells of slightly less and more volume with the shape and atoms relaxed, at 0 K", "program": "dft", "known_error": "In our tests of r²SCAN on three strongly magnetic metals, the net moment's fall with pressure was within 12% of the measured one in two of them, but three times too small in YFe₂, and in 29 crystals whose d ln m/d ln V was 1 or more, another meta-GGA found no magnetic order in half, and typically differed by a factor of two in the rest."}, "notes": ["The remaining notes are on the crystal's structure and ground state.", "r²SCAN can give a metal moments that are too large, or that the real one lacks, and can choose the wrong order."], "structure": {"cell": {"a": 11.658, "b": 3.673, "c": 6.115, "beta": 109.03}, "sites": [["Mn", "2a", 0, 0, 0], ["Rh", "4i", 0.439, 0, 0.6683], ["Zn", "4i", 0.1044, 0, 0.6607], ["Zn", "4i", 0.2226, 0, 0.335], ["Zn", "4i", 0.3363, 0, 0.0043]], "relaxed_in": "r²SCAN", "starting_structure": "a calculated one from the Alexandria database"}, "values": {"log_moment_slope_with_log_volume": 0.34, "hydrostatic_bulk_modulus_GPa": 131}, "ground_state": {"method": "r²SCAN", "program": "dft", "energy_above_hull_meV_per_atom": 52, "magnetic_order": "antiferromagnetic"}, "notes_on_the_results": {"notes": ["With 2% less and more volume (steps of 0.02 in ln V), and the shape and atoms relaxed, in the same magnetic order, the pressure changes by +2.75 and −2.48 GPa, which is a bulk modulus of 131 GPa. Each 1% of volume changes a by 0.40%, b by 0.30% and c by 0.31%, and the angles too.", "The integral of the spin density's size, which is 0.54 μB per atom, changes by −0.69% when squeezed and by +0.66% when stretched, so d ln m/d ln V is 0.34."]}, "run_times": {"this_property": ["r²SCAN relaxation in a fixed cell, 9 runs (18 atoms, 336 k-points, spin-polarised): from 39 s to 2.6 min (both of those: 3 steps) on 16 vCPUs (Intel Xeon), summing to 9.5 min."]}}